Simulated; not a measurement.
{"subject": "A step of wet etching: the Si–N bond of Si(NH₂)(OH)₂–NH₂, attacked in water by H₃PO₄ with H₃O⁺, with 3 further water molecules", "context": "The cluster is a free molecule that stands for one site of silicon nitride, with no lattice to hold it. The etchant is met in hot phosphoric acid. Clusters and etchants are crossed systematically, so this needn't be a workable etch, and one step's rate isn't a film's etch rate.", "cluster_smiles": "N[Si:1](O)(O)[NH2:2]", "etchant_smiles": "[OH:3]P(O)(O)=O.[OH3+]", "numbered_atoms": "1 is the centre, 2 leaves it, and 3 or an atom like it attacks. Protons on N, O, S and halogens are free to move, so the names are of the starting forms.", "total_charge": 1, "method": {"search": "A learned potential (OrbMol-v2), with a correction for the solvent that we fitted to DFT, searched at random for the complexes, intermediates and saddles, with protons passing directly or by way of the other molecules. It kept only paths on which the named etchant breaks the named bond, though a water may bind the centre too, and which leave the cluster's other bonds whole. So an attack by another of the molecules, on another bond or on a capping group may be faster. Most of that search ran on a quicker network that we taught to copy the potential, which then refined the lowest. All structures are closed shells, so no path by way of radicals, or of the solid's own electrons and holes, was searched.", "structures_and_vibrations": "B3LYP-D4 in PySCF, in a C-PCM continuum of water with SMD's radii (but at least 2 Å for metals), then converged the lowest candidates, followed each saddle downhill to both its ends by relaxations in short steps, and gave the vibrations, by differences of its forces. Its basis is def2-SVP on H to F, and def2-TZVP on heavier atoms without the main groups' f functions, with diffuse functions on N, chalcogens and halogens. Every structure, vibration and energy here is from DFT or beyond. ", "energies": "Final energies are single points by PySCF, in the def2-TZVPD basis with density fitting, in SMD's continuum of water at 25 °C, with SMD18's radii for Br and I and at least 2 Å for each metal. Elements past Kr have def2's scalar-relativistic core potentials, and there is no other relativity, no spin–orbit coupling and no counterpoise correction. The second continuum is C-PCM, with 1.2 times the van der Waals radii (1.32 Å for H, and at least 2.4 Å for metals) and no surface tensions. The values in a vacuum are on the same structures. There most ions with two or more negative charges don't bind their last electrons, which only the basis holds in. CCSD(T) is a composite estimate of its basis limit in a vacuum, with ωB97M-V's solvation energy added: Hartree–Fock in quadruple zeta, MP2's correlation extrapolated from triple and quadruple zeta (both by PySCF), and Psi4's DLPNO-CCSD(T) less its local MP2 in triple zeta, with its normal cut-offs, but for a tight one on pairs and looser ones on triples. The bases are jun-cc-pV(n+d)Z for H, B to F and Al to Cl, cc-pwCVnZ for the d block, and aug-cc-pwCVnZ less its highest diffuse shell for the heavier p block, with core potentials from Cu on. The d block's outer cores and the heavier p block's d shells are correlated, and other cores are frozen. On 14 small reactions of ours, the local approximation was 0.014 eV (0.6% of their mean size) from canonical CCSD(T) on average, and at most 0.04 eV (3%), and bound every complex a little too weakly.", "charges_and_bond_orders": "Charges, Wiberg's bond orders (both in intrinsic atomic orbitals) and frontier levels are ωB97M-V's in SMD. Atoms are numbered by their lines in that point's own structure, and angles are in degrees.", "free_energies": "A free energy adds to each method's energy the zero-point and thermal terms of a rigid rotor and harmonic oscillator, with Grimme's free-rotor entropy for soft modes, at 1 mol/L. Each state is the lowest arrangement that was found for it, with no symmetry number or entropy of conformers, so values are for one bond. Changes of conformer and of hydrogen bonds, the moves of protons away from an intermediate's centre or within the reactants' and products' complexes, and a metal's uptake of water are all taken to be fast.", "barriers_and_rates": "The barrier is the largest rise in free energy along the path, from the separate reactants, their complex, or any intermediate that is reached before that rise's top. B3LYP-D4, with estimated thermal terms, judges which minima off the path are so reached. But where such a minimum seemed deep enough to raise the barrier, and its way in lay within about 30 kJ/mol of that top, ωB97M-V at 25 °C settles it for all methods. Every method's barrier is along the path that is lowest by ωB97M-V, which needn't be its own lowest. Rates are Eyring's, with no tunnelling or recrossing. The continuum is that of pure water at 25 °C at every temperature, which is a rough stand-in for a hot or concentrated bath, and its own entropy is counted in the energy. Bringing molecules together costs a gas's entropy here, so a barrier from the separate reactants probably grows too fast with temperature, by roughly 15 kJ/mol in 100 K, and these rates give no reliable activation energy."}, "known_errors": "These calculations missed their check against measurements, in every method. On 31 measured rates of molecules in water, ωB97M-V's barriers are 13 kJ/mol (17%) off on average, which is over a hundredfold in rate. It orders 49 of 53 clearly different pairs of molecules' rates rightly, but its differences are about as far off as the measured ones are large. Against 19 etch rates of Si, Ge and their compounds, each taken as one site's barrier, it's 27 kJ/mol (30%) off, and orders only 16 of 21 clear pairs rightly, so it doesn't predict selectivities. Its 22 activation energies are 30 kJ/mol (51%) too low on average. No molecule tested an oxidation, fluoride's attack on Si, or any bond of Si or Ge but Si–O, and nothing tested HfO₂, ZrO₂, a low-k film or any III–V compound but AlN. For Si–N bonds, ωB97M-V's barriers are 38 kJ/mol (40%) too low on average against six etch rates of silicon nitride, and they wrongly make it faster than silica in dilute HF. In our own tests, three new searches in place of the one, with an earlier and less thorough way of following them up, moved 102 barriers by 4 kJ/mol (6%) on average, 13 of them by over 10, and by at most 26. Converging and vibrating the structures again in a triple-zeta basis on every atom moved 21 smaller cases' barriers by 1.2 kJ/mol (1.4%) on average, and by at most 4. The forces leave out the grid's response. Adding it, on a finer grid, moved 34 structures' free energies by 0.3 kJ/mol on average (0.4% of a typical barrier), and by at most 3.", "separate_reactants": {"about": "The zero of every level is the cluster alone at 1 mol/L, and the etchant together with its waters at 1 mol/L, each in the continuum. That leaves out the coming together of H₃PO₄ and H₃O⁺ from a dilute bath, whose free energy is +10 kJ/mol by ωB97M-V at 1 mol/L, from three waters round each. The etchant's waters are arranged as in a further search, for forms with fewer hydrogen bonds, whose softer vibrations lower the free energy. ", "cluster": {"centre": "Si2", "centre's_charge": 1.85, "centre's_neighbours": [{"atoms": "Si2–N3", "group": "NH₂, which leaves", "length_ang": 1.702, "bond_order": 0.83, "charge": -1.07, "hydrogen_bonds_accepted": 0}, {"atoms": "Si2–N1", "group": "NH₂", "length_ang": 1.699, "bond_order": 0.83, "charge": -1.06, "hydrogen_bonds_accepted": 0, "angle_from_the_leaving_atom": 107}, {"atoms": "Si2–O4", "group": "OH", "length_ang": 1.661, "bond_order": 0.71, "charge": -0.93, "hydrogen_bonds_accepted": 0, "angle_from_the_leaving_atom": 106}, {"atoms": "Si2–O5", "group": "OH", "length_ang": 1.656, "bond_order": 0.71, "charge": -0.93, "hydrogen_bonds_accepted": 0, "angle_from_the_leaving_atom": 119}], "highest_filled_eV": -9.861, "lowest_empty_eV": 0.706}, "etchant_with_its_waters": {"molecules": "H₄PO₄⁺ + 4 H₂O", "highest_filled_eV": -12.009, "imaginary_modes_counted_as_real_per_cm": ["22i"]}}, "mechanism": "associative: the centre takes a new group, and the bond breaks afterwards", "lowest_path_found": [{"point": "the reactants' complex", "molecules": "SiH₈N₂O₂²⁺ + H₂PO₄⁻ + 4 H₂O", "free_energy_at_25_C_kJ_per_mol": {"ωB97M-V": -7.2, "PBE0-D3(BJ)": -22.7, "r²SCAN-D4": -21.9, "LC-ωPBE-D3(BJ)": -10.6, "ωB97M-V in C-PCM": -3.7}, "energy_without_thermal_terms_by_ωB97M-V_kJ_per_mol": -106.6, "centre": "Si2", "centre's_charge": 1.92, "centre's_neighbours": [{"atoms": "Si2–N5", "group": "NH₃, which leaves", "length_ang": 1.808, "bond_order": 0.58, "charge": -0.82, "hydrogen_bonds_accepted": 0}, {"atoms": "Si2–N1", "group": "NH₃", "length_ang": 1.796, "bond_order": 0.62, "charge": -0.81, "hydrogen_bonds_accepted": 0, "angle_from_the_leaving_atom": 105}, {"atoms": "Si2–O3", "group": "OH", "length_ang": 1.596, "bond_order": 0.86, "charge": -0.91, "hydrogen_bonds_accepted": 1, "angle_from_the_leaving_atom": 108}, {"atoms": "Si2–O4", "group": "OH", "length_ang": 1.593, "bond_order": 0.89, "charge": -0.92, "hydrogen_bonds_accepted": 0, "angle_from_the_leaving_atom": 108}]}, {"point": "saddle 1", "what": "Between the two ends of its descents, Si2–O6 forms.", "unstable_mode_per_cm": "60i", "that_mode_mostly_changes": ["Si2–O6"], "free_energy_at_25_C_kJ_per_mol": {"ωB97M-V": -6.4, "PBE0-D3(BJ)": -14.1, "r²SCAN-D4": -16.6, "LC-ωPBE-D3(BJ)": -6.4, "ωB97M-V in C-PCM": -2.3}, "energy_without_thermal_terms_by_ωB97M-V_kJ_per_mol": -109.1, "centre": "Si2", "centre's_charge": 1.89, "centre's_neighbours": [{"atoms": "Si2–N5", "group": "NH₃, which leaves", "length_ang": 1.822, "bond_order": 0.57, "charge": -0.8, "hydrogen_bonds_accepted": 0}, {"atoms": "Si2–N1", "group": "NH₃", "length_ang": 1.826, "bond_order": 0.58, "charge": -0.8, "hydrogen_bonds_accepted": 0, "angle_from_the_leaving_atom": 99}, {"atoms": "Si2–O3", "group": "OH", "length_ang": 1.594, "bond_order": 0.88, "charge": -0.9, "hydrogen_bonds_accepted": 0, "angle_from_the_leaving_atom": 112}, {"atoms": "Si2–O4", "group": "OH", "length_ang": 1.602, "bond_order": 0.85, "charge": -0.9, "hydrogen_bonds_accepted": 1, "angle_from_the_leaving_atom": 114}, {"atoms": "Si2–O6", "group": "O(P)", "length_ang": 2.63, "bond_order": 0.12, "charge": -1.04, "hydrogen_bonds_accepted": 1, "angle_from_the_leaving_atom": 72}]}, {"point": "intermediate 1", "what": "an adduct", "molecules": "SiH₁₀PN₂O₆⁺ + 4 H₂O", "free_energy_at_25_C_kJ_per_mol": {"ωB97M-V": -79.4, "PBE0-D3(BJ)": -81.8, "r²SCAN-D4": -83.0, "LC-ωPBE-D3(BJ)": -79.7, "ωB97M-V in C-PCM": -74.8}, "energy_without_thermal_terms_by_ωB97M-V_kJ_per_mol": -191.6, "centre": "Si2", "centre's_charge": 1.86, "centre's_neighbours": [{"atoms": "Si2–N5", "group": "NH₃, which leaves", "length_ang": 1.939, "bond_order": 0.47, "charge": -0.77, "hydrogen_bonds_accepted": 0}, {"atoms": "Si2–N1", "group": "NH₃", "length_ang": 1.934, "bond_order": 0.47, "charge": -0.77, "hydrogen_bonds_accepted": 0, "angle_from_the_leaving_atom": 175}, {"atoms": "Si2–O3", "group": "OH", "length_ang": 1.666, "bond_order": 0.72, "charge": -0.89, "hydrogen_bonds_accepted": 1, "angle_from_the_leaving_atom": 92}, {"atoms": "Si2–O4", "group": "OH", "length_ang": 1.632, "bond_order": 0.79, "charge": -0.93, "hydrogen_bonds_accepted": 0, "angle_from_the_leaving_atom": 90}, {"atoms": "Si2–O10", "group": "O(P)", "length_ang": 1.675, "bond_order": 0.61, "charge": -0.98, "hydrogen_bonds_accepted": 0, "angle_from_the_leaving_atom": 87}]}, {"point": "saddle 2", "what": "Between the two ends of its descents, Si2–N5 breaks and H17 moves from O3 to N5.", "unstable_mode_per_cm": "149i", "that_mode_mostly_changes": ["N5–H17", "Si2–N5"], "free_energy_at_25_C_kJ_per_mol": {"ωB97M-V": -45.4, "PBE0-D3(BJ)": -47.4, "r²SCAN-D4": -49.6, "LC-ωPBE-D3(BJ)": -42.7, "ωB97M-V in C-PCM": -45.6}, "energy_without_thermal_terms_by_ωB97M-V_kJ_per_mol": -133.5, "centre": "Si2", "centre's_charge": 1.93, "centre's_neighbours": [{"atoms": "Si2–N5", "group": "NH₃, which leaves", "length_ang": 2.896, "bond_order": 0.09, "charge": -0.85, "hydrogen_bonds_accepted": 0}, {"atoms": "Si2–N1", "group": "NH₃", "length_ang": 1.818, "bond_order": 0.57, "charge": -0.8, "hydrogen_bonds_accepted": 0, "angle_from_the_leaving_atom": 173}, {"atoms": "Si2–O3", "group": "OH", "length_ang": 1.618, "bond_order": 0.8, "charge": -0.9, "hydrogen_bonds_accepted": 0, "angle_from_the_leaving_atom": 74}, {"atoms": "Si2–O4", "group": "OH", "length_ang": 1.601, "bond_order": 0.85, "charge": -0.93, "hydrogen_bonds_accepted": 0, "angle_from_the_leaving_atom": 83}, {"atoms": "Si2–O10", "group": "O(P)", "length_ang": 1.635, "bond_order": 0.68, "charge": -0.97, "hydrogen_bonds_accepted": 0, "angle_from_the_leaving_atom": 78}], "other_changing_bonds": [{"atoms": "N5–H17", "length_ang": 2.211, "bond_order": 0.03}], "other_imaginary_modes_counted_as_real_per_cm": ["39i"]}, {"point": "the products' complex", "molecules": "SiH₈PNO₇ + NH₄⁺ + 3 H₂O", "free_energy_at_25_C_kJ_per_mol": {"ωB97M-V": -123.7, "PBE0-D3(BJ)": -127.2, "r²SCAN-D4": -132.6, "LC-ωPBE-D3(BJ)": -125.1, "ωB97M-V in C-PCM": -126.7}, "energy_without_thermal_terms_by_ωB97M-V_kJ_per_mol": -234.7, "centre": "Si2", "centre's_charge": 1.87, "centre's_neighbours": [{"atoms": "Si2–N5", "group": "NH₄, which leaves", "length_ang": 4.055, "bond_order": 0, "charge": -0.6, "hydrogen_bonds_accepted": 0}, {"atoms": "Si2–N1", "group": "NH₃", "length_ang": 1.943, "bond_order": 0.44, "charge": -0.77, "hydrogen_bonds_accepted": 0}, {"atoms": "Si2–O3", "group": "OH", "length_ang": 1.658, "bond_order": 0.73, "charge": -0.92, "hydrogen_bonds_accepted": 0}, {"atoms": "Si2–O4", "group": "OH", "length_ang": 1.675, "bond_order": 0.68, "charge": -0.89, "hydrogen_bonds_accepted": 1}, {"atoms": "Si2–O6", "group": "O(P)", "length_ang": 1.803, "bond_order": 0.51, "charge": -0.98, "hydrogen_bonds_accepted": 0}, {"atoms": "Si2–O14", "group": "OH", "length_ang": 1.667, "bond_order": 0.7, "charge": -0.9, "hydrogen_bonds_accepted": 1}]}], "barrier": {"at_25_C_kJ_per_mol": {"ωB97M-V": 34.0, "PBE0-D3(BJ)": 34.3, "r²SCAN-D4": 33.4, "LC-ωPBE-D3(BJ)": 37.1, "ωB97M-V in C-PCM": 29.2}, "range_over_the_methods_kJ_per_mol": 7.9, "that_range_as_percent_of_ωB97M-V's_barrier": 23, "by_ωB97M-V_it_runs": "from intermediate 1 to saddle 2", "its_parts_by_ωB97M-V_kJ_per_mol": {"energy_in_a_vacuum": 56.4, "the_continuum": 1.7, "zero_point_energy": -17.6, "thermal_enthalpy": 4.7, "minus_T_times_entropy": -11.2}, "the_same_rise_by_the_structures'_B3LYP-D4_kJ_per_mol": 27.2}, "rates": [{"celsius": 25, "barrier_by_ωB97M-V_kJ_per_mol": 34.0, "log10_of_the_rate_per_second_with_1_mol_per_L_of_etchant_with_its_parts_together": {"ωB97M-V": 6.8, "PBE0-D3(BJ)": 6.8, "r²SCAN-D4": 6.9, "LC-ωPBE-D3(BJ)": 6.3, "ωB97M-V in C-PCM": 7.7}}, {"celsius": 80, "barrier_by_ωB97M-V_kJ_per_mol": 32.6, "log10_of_the_rate_per_second_with_1_mol_per_L_of_etchant_with_its_parts_together": {"ωB97M-V": 8.0, "PBE0-D3(BJ)": 8.0, "r²SCAN-D4": 8.1, "LC-ωPBE-D3(BJ)": 7.6, "ωB97M-V in C-PCM": 8.8}}, {"celsius": 160, "barrier_by_ωB97M-V_kJ_per_mol": 30.8, "log10_of_the_rate_per_second_with_1_mol_per_L_of_etchant_with_its_parts_together": {"ωB97M-V": 9.2, "PBE0-D3(BJ)": 9.2, "r²SCAN-D4": 9.3, "LC-ωPBE-D3(BJ)": 8.9, "ωB97M-V in C-PCM": 9.3}}], "net_reaction": {"about": "That bond's reaction with the neutral reagent, between separate molecules in the continuum with no explicit water, each at 1 mol/L but for water, which is pure. The form of N[Si](O)(O)OP(=O)(O)O that is used has NH₃(Si) and O(P) in place of the named form's NH₂(Si) and OH(P), since none was found that is clearly lower by ωB97M-V. Against eight measured equilibria, ωB97M-V's net reactions are 28 kJ/mol (109%) too favourable for the four in which HF replaces a borate's OH, and 6 (47%) off on average for the rest.", "smiles": "N[Si](N)(O)O + O=P(O)(O)O >> N + N[Si](O)(O)OP(=O)(O)O", "free_energy_at_25_C_kJ_per_mol": {"ωB97M-V": -52.5, "PBE0-D3(BJ)": -55.2, "r²SCAN-D4": -59.4, "LC-ωPBE-D3(BJ)": -55.1, "CCSD(T)": -53.9, "ωB97M-V in C-PCM": -48.9}, "energy_without_thermal_terms_by_ωB97M-V_kJ_per_mol": -70.2}, "other_saddles_or_held_points": {"about": "These are the structures' own B3LYP-D4 energies, with no thermal terms, above the reactants' complex. None is on the paths above.", "list": [{"between": ["intermediate 1", "an adduct"], "is_a_saddle": true, "energy_kJ_per_mol": -3.7, "changing_bonds_ang": ["N–H 1.41", "O–H 1.14"]}, {"between": ["intermediate 1", "an adduct"], "is_a_saddle": true, "energy_kJ_per_mol": 0.6, "changing_bonds_ang": ["N–H 1.47", "O–H 1.28", "O–H 1.15", "O–H 1.10"]}, {"between": ["the reactants' complex", "an adduct"], "is_a_saddle": true, "energy_kJ_per_mol": 24.3, "changing_bonds_ang": ["Si–O 2.78"]}, {"between": ["intermediate 1", "an adduct"], "is_a_saddle": true, "energy_kJ_per_mol": 25.7, "changing_bonds_ang": ["Si–O 1.92", "O–H 1.16", "O–H 1.28", "O–H 1.78"]}, {"between": ["the reactants' complex", "an adduct"], "is_a_saddle": true, "energy_kJ_per_mol": 39.3, "changing_bonds_ang": ["Si–O 2.30"]}]}, "starts_in_the_search": 9056, "series": ["Si–NH₂, with NH₂ or OH on the centre, in which what changes is the number of OH groups on the centre", "Si(NH₂)(OH)₂–NH₂ with each etchant"], "structures_ang": {"the separate cluster": ["N -1.105 -0.636 -1.033", "Si 0.102 0.155 -0.137", "N -0.211 -0.137 1.510", "O 1.692 -0.255 -0.388", "O 0.032 1.710 -0.703", "H -1.386 -1.586 -0.805", "H -1.252 -0.430 -2.019", "H -1.145 -0.020 1.897", "H 0.505 0.013 2.217", "H 1.991 -1.107 -0.038", "H 0.778 2.294 -0.502"], "the reactants' complex": ["N 1.268 -2.634 0.221", "Si 1.328 -0.844 0.091", "O 0.630 -0.475 -1.297", "O 2.829 -0.408 0.399", "N 0.270 -0.239 1.426", "O 0.515 2.432 0.728", "P -0.313 2.723 -0.503", "O -1.857 2.542 -0.165", "O -0.230 4.264 -0.909", "O 0.067 1.946 -1.739", "O 3.194 2.128 0.701", "O -2.412 0.039 0.566", "O -1.282 -3.563 0.029", "O -2.000 -1.499 -1.636", "H 1.780 -3.091 -0.548", "H 1.691 -2.987 1.092", "H 0.417 0.515 -1.534", "H 3.068 0.580 0.498", "H -0.753 -0.386 1.258", "H 0.369 0.810 1.435", "H 0.266 -3.019 0.183", "H -2.106 1.614 0.129", "H -0.386 4.885 -0.177", "H 0.505 -0.592 2.362", "H 2.236 2.393 0.679", "H 3.600 2.558 -0.068", "H -3.232 -0.129 1.054", "H -2.450 -0.519 -0.250", "H -1.683 -2.908 -0.591", "H -1.780 -3.472 0.856", "H -2.455 -1.499 -2.492", "H -1.095 -1.162 -1.799"], "saddle 1": ["N 1.392 -2.400 0.243", "Si 1.223 -0.584 0.180", "O 2.708 -0.121 0.533", "O 0.527 -0.424 -1.254", "N 0.075 -0.365 1.578", "O 0.679 1.981 0.391", "P -0.289 2.593 -0.590", "O -1.751 2.673 0.035", "O 0.105 4.132 -0.734", "O -0.324 1.893 -1.927", "O 3.260 2.416 0.822", "O -2.501 0.172 0.580", "O -1.149 -3.518 0.259", "O -2.072 -1.565 -1.456", "H 1.914 -2.756 -0.569", "H 1.900 -2.729 1.075", "H 3.003 0.839 0.624", "H 0.221 0.484 -1.613", "H -0.923 -0.238 1.263", "H 0.307 0.496 2.091", "H 0.455 -2.896 0.237", "H -2.131 1.767 0.228", "H -0.391 4.621 -1.414", "H 0.084 -1.140 2.255", "H 2.296 2.542 0.634", "H 3.726 2.813 0.070", "H -3.290 -0.012 1.112", "H -2.534 -0.437 -0.199", "H -1.608 -2.951 -0.403", "H -1.205 -4.420 -0.091", "H -2.532 -1.641 -2.306", "H -1.175 -1.226 -1.656"], "intermediate 1": ["N -1.395 0.657 -1.184", "Si 0.264 -0.330 -1.066", "O 1.009 1.030 -1.675", "O -0.260 -1.572 -1.985", "N 1.970 -1.224 -0.834", "O -1.533 -0.552 2.566", "P -0.307 0.060 2.009", "O -0.470 1.620 1.883", "O 0.955 -0.245 2.890", "O 0.059 -0.474 0.590", "O 3.040 0.466 1.479", "O -3.322 -0.932 0.452", "O 1.577 2.658 0.584", "O -2.872 -2.221 -1.951", "H -1.680 0.816 -2.156", "H -1.318 1.584 -0.753", "H 1.931 0.966 -1.969", "H -1.231 -1.780 -2.054", "H 1.833 -2.169 -0.463", "H 2.565 -0.725 -0.154", "H -2.178 0.179 -0.706", "H 0.299 2.110 1.453", "H 1.830 -0.004 2.435", "H 2.508 -1.330 -1.701", "H 2.736 1.355 1.187", "H 3.898 0.601 1.911", "H -2.767 -0.859 1.263", "H -4.195 -0.591 0.697", "H 1.742 3.613 0.554", "H 1.393 2.374 -0.336", "H -3.115 -1.896 -1.054", "H -2.967 -3.185 -1.910"], "saddle 2": ["N -1.665 0.319 -1.398", "Si -0.062 -0.528 -1.274", "O 0.679 0.072 -2.581", "O -0.437 -2.083 -1.224", "N 2.641 -1.566 -1.207", "O 1.150 -1.293 2.166", "P 0.648 0.022 1.704", "O -0.751 0.441 2.278", "O 1.605 1.186 2.077", "O 0.494 0.091 0.133", "O -0.998 3.056 -0.864", "O -2.824 -0.649 1.091", "O 0.969 3.434 1.064", "O 0.479 -3.527 0.750", "H -2.158 0.147 -2.283", "H -1.543 1.352 -1.294", "H 1.592 -0.263 -2.653", "H -0.065 -2.693 -0.509", "H 2.476 -2.016 -0.304", "H 3.439 -0.940 -1.072", "H -2.288 0.010 -0.626", "H -1.560 -0.020 1.890", "H 0.257 3.303 0.390", "H 2.955 -2.304 -1.842", "H -1.782 3.561 -0.592", "H -0.695 3.497 -1.675", "H -2.876 -1.617 1.156", "H -3.680 -0.323 1.414", "H 0.594 4.042 1.720", "H 1.345 2.111 1.694", "H 1.278 -4.031 0.534", "H 0.782 -2.794 1.341"], "the products' complex": ["N -2.929 0.802 0.729", "Si -1.842 -0.642 0.015", "O -3.162 -1.630 0.193", "O -1.686 0.289 -1.369", "N 0.830 1.861 1.758", "O -0.857 -1.978 -0.688", "P 0.656 -2.304 -0.736", "O 1.315 -2.014 0.578", "O 0.767 -3.820 -1.190", "O 1.318 -1.603 -1.957", "O 0.072 2.412 -1.668", "O 2.223 0.727 -1.631", "O 2.915 0.151 0.969", "O -0.808 -0.380 1.296", "H -3.250 0.605 1.682", "H -3.767 0.969 0.163", "H -3.023 -2.549 -0.079", "H -1.265 -0.169 -2.112", "H 0.712 2.630 1.090", "H 1.727 1.362 1.567", "H -2.419 1.690 0.768", "H -0.018 -0.965 1.312", "H 0.323 -4.456 -0.601", "H 0.825 2.235 2.712", "H 1.669 -0.625 -1.821", "H -0.047 3.156 -1.059", "H 1.488 1.390 -1.592", "H 2.589 0.675 -0.717", "H 2.434 -0.711 0.888", "H 3.794 -0.050 1.322", "H -0.648 1.776 -1.458", "H 0.063 1.165 1.635"]}, "run_times": ["search by a learned potential (OrbMol-v2) plus a model of solvation (32 atoms): 1,316 s on 32 vCPUs (AMD EPYC).", "convergence of saddles, with the descents to their ends, by B3LYP-D4 in C-PCM water, in PySCF, 8 runs (32 atoms): 431 to 2,121 s each on 16 vCPUs (AMD EPYC, Intel Xeon).", "relaxation of the lowest candidates by B3LYP-D4 in C-PCM water, in PySCF, 3 runs (32 atoms): 627 to 739 s each on 16 vCPUs (AMD EPYC, Intel Xeon).", "vibrations by B3LYP-D4 in C-PCM water, in PySCF, 5 runs (32 atoms): 703 to 1,546 s each on 32 vCPUs (AMD EPYC, Intel Xeon).", "def2-TZVPD single points in PySCF, in four functionals in SMD water, and in ωB97M-V also in C-PCM and a vacuum, 10 runs (32 atoms): 708 to 1,305 s each on 8 vCPUs (AMD EPYC, Intel Xeon).", "search by a learned potential (OrbMol-v2) plus a model of solvation, 6 runs (11 to 21 atoms): 59 to 1,065 s each on 16 vCPUs (AMD EPYC, Intel Xeon).", "relaxation of the lowest candidates by B3LYP-D4 in C-PCM water, in PySCF, 3 runs (4 to 11 atoms): 19 to 113 s each on 4 vCPUs (AMD EPYC, Intel Xeon).", "vibrations by B3LYP-D4 in C-PCM water, in PySCF, 3 runs (4 to 11 atoms): 12 to 155 s each on 4 vCPUs (AMD EPYC).", "relaxation of the lowest candidates by B3LYP-D4 in C-PCM water, in PySCF, 9 runs (15 to 21 atoms): 40 to 338 s each on 8 vCPUs (AMD EPYC).", "vibrations by B3LYP-D4 in C-PCM water, in PySCF, 6 runs (15 to 21 atoms): 178 to 357 s each on 16 vCPUs (AMD EPYC, Intel Xeon).", "def2-TZVPD single points in PySCF, in four functionals in SMD water, and in ωB97M-V also in C-PCM and a vacuum, 8 runs (4 to 21 atoms): 14 to 501 s each on 4 vCPUs (AMD EPYC, Intel Xeon).", "search by a learned potential (OrbMol-v2) plus a model of solvation, 2 runs (4 to 8 atoms): 14 to 161 s each on 4 vCPUs (AMD EPYC)."]}